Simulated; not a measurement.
{"formula": "CuNiCoO4", "space_group": "Imma", "property": "magnetic ground state among collinear orders", "method": {"name": "r²SCAN+U (U = 2.4 eV on Ni and 2.3 eV on Co)", "program": "dft", "known_error": "On oxides and halides with a U in our tests, it told rightly whether a magnet has a net moment or is an antiferromagnet in 158 of 184, missed measured ordered moments by 0.3 μB on average, and gave an order to 10 of 11 that really have none. Its competing phases and elements may have used any of our builds. Put on one zero, their energies agreed within 0.13 meV per atom in nine of ten, but about one magnetic run in fifty ended in another state."}, "notes": ["The moments are spins alone, and a site's is that within a sphere whose radius is about 0.4 of its atom's shortest bond.", "A label such as O1 counts that element's sites, in the structure's order.", "The polarisation is averaged over about 0.1 eV, and is negative since it favours the spin of the negative moments.", "r²SCAN binds monovalent Cu in oxides too weakly against divalent Cu and the metal, by about 0.1 eV for each Cu atom in our test against measurement. So it makes Cu₂O unstable against CuO and Cu, though the real one is stable."], "caution": "Some of these results are doubtful; see the notes after them.", "values": {"magnetic_order": "ferrimagnetic", "kind_of_order_is_decided_in_this_method": true, "net_moment_μB_per_formula_unit": 0.0, "site_moments_μB": {"Cu": 0.65, "Ni": -1.25, "Co": 0.06, "O1": 0.1, "O2": 0.17}, "spin_polarisation_at_fermi_level_percent": -100, "whole_band_gap_of_the_insulating_spin_eV": 2.5, "list_of_orders": [{"order": "the ground state's order (spins opposed in none of the Ni–Ni pairs at 2.92 Å, all of the Cu–Ni pairs at 3.31 Å and none of the Cu–Cu pairs at 3.44 Å)", "energy_meV_per_magnetic_atom": 0}, {"order": "spins opposed in all of the Ni–Ni pairs at 2.92 Å, half of the Cu–Ni pairs at 3.31 Å and all of the Cu–Cu pairs at 3.44 Å (0.5 μB on Cu)", "energy_meV_per_magnetic_atom": 84}, {"order": "spins opposed in all of the Ni–Ni pairs at 2.92 Å, half of the Cu–Ni pairs at 3.31 Å and none of the Cu–Cu pairs at 3.44 Å", "energy_meV_per_magnetic_atom": 88}, {"order": "spins opposed in all of the Co–Co pairs at 2.84 Å, none of the Ni–Ni pairs at 2.92 Å, none of the Cu–Ni pairs at 3.31 Å, half of the Co–Cu pairs at 3.35 Å and all of the Cu–Cu pairs at 3.44 Å (0.3 μB on Cu and 1.3 μB on Co)", "energy_meV_per_magnetic_atom": 317}]}, "structure": {"cell": {"a": 5.685, "b": 5.835, "c": 8.006}, "sites": [["Cu", "4e", 0, 0.25, 0.6289], ["Ni", "4a", 0, 0, 0], ["Co", "4c", 0.25, 0.25, 0.25], ["O", "8h", 0, 0.0325, 0.2482], ["O", "8i", 0.2262, 0.25, 0.0131]], "relaxed_in": "r²SCAN+U (U = 2.4 eV on Ni and 2.3 eV on Co)", "starting_structure": "a calculated one from the Alexandria database"}, "ground_state": {"method": "r²SCAN+U", "program": "dft", "energy_above_hull_meV_per_atom": 14}, "notes_on_the_results": {"notes": ["By their coarse meshes of k-points, the list's energies can be several meV off.", "One compound that might be among its lowest competing phases, Cu₅Co₁₉O₃₂ (structure by analogy, space group R3m, with 56 atoms in its primitive cell), went uncalculated, so the energy above the hull may be too low.", "Spins are parallel out to 2.92 Å, and opposed in all of the Cu–Ni pairs at 3.31 Å and in all at 3.36 Å.", "This is the lowest state found from 22 collinear starts. The list's distances and energies, per Cu or Ni atom, are from rougher runs with fewer k-points, on the structure relaxed from parallel spins. With the two compared states relaxed and with the full k-points, this state lies 387 meV per Cu or Ni atom below the state whose large Ni and Co spins are parallel. The list leaves out further states, from +91 up.", "The electrons with a U may settle in several states, and this is the lowest that a search found in this cell.", "It is a half-metal, with its gap in the spin of the positive moments.", "The crystal comes out as a metal with its U, which suits insulators: a U favours moments, and an order of charges or orbitals that would open a gap can be missed."]}}